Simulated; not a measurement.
{"material": "amorphous Sb₂₃Ge₁₀Se₆₇", "nominal_atomic_percent": {"Ge": 10.0, "Sb": 23.0, "Se": 67.0}, "how_its_cells_were_made": "A learned potential (a NEP) cooled 6 melts of about 100 atoms (starting temperature 1200 K) at 0.7 K/ps, under 0.3 GPa, and another, PET-MAD, annealed them. VASP, in r²SCAN+rVV10 without spin, then relaxed each glass's atoms and volume at 0 K. The melts were cooled under a load, which was chosen to bring six trial glasses near their measured densities. So fast a quench leaves more disorder than a real glass has, and the composition may really crystallise or unmix.", "cell": "Number 5 of 6. One cell's values scatter about the glass's.", "atoms_in_the_cell": {"Ge": 10, "Sb": 22, "Se": 65}, "structure": {"method": "A learned potential's quench, last relaxed in r²SCAN+rVV10 by our DFT code.", "cubic_cell_side_angstrom": 14.459, "positions_angstrom": {"Ge": [[11.33, 6.34, 11.15], [0.01, 7.55, 13.03], [6.42, 10.52, 2.05], [6.44, 7.15, 1.71], [10.6, 3.99, 4.53], [10.17, 12.39, 0.72], [6.22, 1.79, 13.91], [14.19, 5.89, 2.08], [0.59, 0.18, 1.96], [12.01, 13.4, 9.28]], "Sb": [[3.75, 13.17, 0.12], [6.97, 13.29, 7.29], [6.44, 1.66, 10.04], [8.26, 1.61, 4.93], [3.97, 0.26, 3.63], [1.74, 11.72, 8.09], [14.31, 12.38, 14.13], [13.19, 9.08, 6.82], [3.61, 1.26, 7.2], [6.94, 7.62, 5.73], [1.85, 7.31, 4.89], [4.06, 8.21, 13.48], [13.06, 1.53, 11.15], [3.42, 3.13, 10.8], [11.46, 13.96, 5.39], [11.5, 11.21, 11.92], [8.51, 4.25, 12.21], [11.73, 3.71, 8.28], [2.2, 8.37, 9.97], [1.57, 4.39, 14.03], [9.06, 6.19, 8.2], [4.84, 3.83, 1.95]], "Se": [[14.21, 10.17, 8.95], [13.38, 0.31, 0.3], [6.0, 10.09, 5.96], [4.77, 10.85, 13.09], [13.2, 13.63, 7.26], [8.53, 4.08, 5.72], [2.07, 4.9, 9.28], [10.22, 2.01, 3.25], [6.52, 7.38, 13.84], [11.14, 4.21, 12.21], [1.71, 14.07, 4.96], [1.1, 12.31, 2.01], [10.13, 11.71, 5.53], [12.32, 7.04, 3.02], [13.89, 13.47, 10.75], [11.28, 10.65, 3.73], [10.65, 5.47, 2.64], [0.84, 7.61, 0.81], [13.7, 3.99, 0.74], [9.19, 7.25, 10.64], [8.42, 1.75, 13.03], [0.09, 1.07, 4.08], [12.56, 4.2, 5.83], [3.56, 10.5, 9.47], [6.04, 2.22, 7.55], [4.33, 13.21, 6.77], [6.21, 1.63, 1.83], [4.27, 7.57, 2.66], [6.81, 10.98, 14.18], [9.34, 9.96, 12.58], [14.46, 10.47, 5.01], [7.37, 12.29, 3.35], [1.28, 9.41, 12.25], [2.54, 4.27, 7.07], [11.99, 12.41, 2.3], [1.29, 5.07, 3.62], [3.04, 0.8, 9.73], [7.33, 13.7, 9.8], [4.31, 2.6, 4.54], [5.24, 3.9, 13.61], [1.64, 2.28, 12.51], [8.3, 3.5, 9.74], [10.0, 10.03, 0.36], [7.16, 10.78, 7.9], [12.56, 6.18, 9.14], [10.55, 13.44, 13.11], [0.53, 5.54, 11.94], [8.28, 13.61, 1.62], [1.92, 13.11, 12.79], [3.8, 6.02, 6.09], [5.17, 14.46, 12.79], [0.24, 6.97, 6.86], [4.12, 9.93, 2.41], [2.71, 1.14, 1.37], [10.76, 0.78, 10.12], [7.82, 8.73, 2.77], [10.64, 11.49, 9.49], [4.37, 7.34, 11.12], [7.04, 5.07, 2.6], [13.92, 2.51, 8.89], [9.79, 0.78, 6.9], [9.44, 7.97, 6.27], [6.56, 6.72, 8.16], [2.19, 10.36, 5.89], [12.15, 7.94, 12.77]]}}, "density": {"method": "The volume that VASP's r²SCAN+rVV10 gave after the learned potential's quench.", "known_error": "It was about 4% under the measured density in 32 chalcogenide glasses and films.", "g_per_cm3": 4.69}, "thermal_conductivity": {"method": "Calculated by the harmonic theory of Allen and Feldman, in r²SCAN+rVV10 without spin, by our plane-wave PAW DFT code. That relaxed the cell's atoms again at its volume, to 0.003 eV/Å, and found its force constants by perturbation theory, at 300 eV and Γ. They were interpolated to 4×4×4 wavevectors, with the long-ranged forces of the Born charges. A mode's diffusivity sums its couplings to the others by the heat flux, and we gave that sum's delta function a Gaussian's standard deviation of 0.37 meV, which is four spacings of the lower half of the modes. The modes have Bose–Einstein statistics, and the structure is frozen at every temperature. Anharmonicity, the long free paths of sound waves, any electrons' heat and a film's interfaces are left out.", "known_error": "It usually reads low, and it failed its check on changes. For about 35 chalcogenide glasses and films at room temperature, it gave a median of about 0.75 of the measured value, and 0.6 to 1.15 for eight in ten. Most bulk selenides read about 0.7, as did Ge₂Sb₂Te₅, the best-measured film, while one laboratory's films and two Te-rich glasses mostly read high. It followed the changes among bulk Ge–Ga–Se glasses, but among like tellurides it did worse than assuming none. Other temperatures are unchecked, and many such glasses soften or crystallise below 600 K.", "at_300_k_w_per_m_k": 0.136, "along_x_y_and_z_at_300_k_w_per_m_k": [0.123, 0.122, 0.164], "by_temperature_w_per_m_k": {"100 K": 0.125, "150 K": 0.131, "200 K": 0.134, "250 K": 0.136, "300 K": 0.136, "400 K": 0.137, "500 K": 0.138, "600 K": 0.138}}, "dielectric_response": {"method": "Perturbation theory in r²SCAN+rVV10 by our DFT code, on one shifted k-point, with the ions' part from the harmonic modes at Γ. One soft mode can dominate that part in a cell.", "known_error": "These weren't checked against measurements, and defect levels in a quenched cell's gap can inflate them. In 99 chalcogenide cells the electronic constant was a median 6% above that of a method in VASP, and the static one 9%. In this cell, the program warned that the k-points may be too few for this response.", "electronic_dielectric_constant": 7.79, "static_dielectric_constant": 13.0, "mean_born_charges_e": {"Ge": 2.42, "Sb": 2.68, "Se": -1.28}}, "run_times": ["r²SCAN+rVV10 relaxation, perturbation theory with a field and Allen–Feldman sums in our DFT code (97 atoms): 1,069 s on 16 vCPUs (AMD EPYC)."]}